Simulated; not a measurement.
{"fragment": "AlH(CH3)Cl", "formula": "AlCH4Cl", "face": "η₂-CuAl(001)", "about": "Part of a network of reactions for the thermal atomic layer deposition of CuAl on itself. The slab was cut from the crystal at rev-vdW-DF2's lattice (a = 12.064, b = 4.085, c = 6.914 Å), and is 11.3 Å thick, with its lowest 70% of atoms held and Al and Cu outermost. That cell is monoclinic, with β = 124.9°. In rev-vdW-DF2 it had the lowest surface energy of 43 endings of 6 low-index faces that aren't polar, each in its smallest cell, at chemical potentials midway between those of the film's equilibria with its two neighbouring solids. In rev-vdW-DF2's tests of this slab with Cl, CO and an adatom, a finer k-mesh than the energies' moved an energy of adsorption by up to 0.02 eV (1.6%), a wider cell (where the site was the same) by 0.01 eV (1.1%), and more held layers by 0.05 eV (3.6%), where the percentages are of those energies' mean size. The film is taken to be this form of the crystal, though it may grow in another, or be amorphous.", "method": "Plane-wave PAW DFT. rev-vdW-DF2 made the structures and vibrations, from starts that learned potentials proposed, and r²SCAN+rVV10, optB88-vdW and RPBE are single points on those structures. optB88-vdW is close kin to rev-vdW-DF2, so their agreement shows little, and RPBE has no dispersion, so it binds large fragments too weakly. A star marks what is adsorbed. Each fragment is alone in its cell on a clean face, where a film that grows is crowded and rough. Energies are electronic, with no zero-point energy unless they say so. The slab is Al60Cu55, with its lowest 80 atoms held, in a cell of 1.23 nm² by 30 Å, with a dipole correction. Its k-mesh is 2×2 shifted for structures and 3×3 shifted for energies, which are extrapolated from a Gaussian smearing of 0.2 eV. Each energy had a search for lower electronic states. rev-vdW-DF2's also tested for a magnet, and the other methods have spin only where it found one. Free molecules and solids were relaxed in rev-vdW-DF2 too, in cells and meshes of their own, and each method has one cutoff for them and the slab. Atoms count as bonded within 1.22 times the sum of their covalent radii plus 0.1 Å, and hollows of different stacking aren't told apart. Wavenumbers are with the slab held still, so by the reduced mass the stretch of a bond to one of its atoms is too low, by up to about half where that atom is much the lighter.", "search": "The learned potential PET-MAD relaxed 112 starts, which were made by docking it at random sites. It then tried 64 changes to the lowest. Another learned potential relaxed 144 more starts. DFT relaxed 5 of the proposed structures.", "known_errors": ["Against 9 binding energies of H, O and small molecules on Ru, Rh and Ir, derived from measurements, the mean absolute error was 0.33 eV (29% of the mean size) in rev-vdW-DF2, 0.49 (43%) in r²SCAN+rVV10, 0.33 (29%) in optB88-vdW and 0.29 (25%) in RPBE. In rev-vdW-DF2, all of them were too strong. RPBE's error is mostly that of NH₃ and two alkanes, which it binds too weakly or not at all. In rev-vdW-DF2, 7 differences between them of over 0.2 eV (0.61 on average) were 25% off, and 100% had the right sign. So rev-vdW-DF2 missed our pass mark (0.2 eV and 25%, with differences under 50% off and 85% right in sign). Trends between faces are barely tested. No measured case had a halogen, a precursor or a large ligand, or was on Mo or a compound.", "In all 26 whole reactions that were checked against tabulated enthalpies (of metal halides, carbonyls and RuO₄), all four methods put the way from the gaseous precursor to the film too far uphill, by a mean 1.6 to 1.9 eV a molecule (47% to 57% of the mean size). Their spread doesn't show this error, and how it's shared among the steps is unknown.", "A random 75 early fragments were searched again, about three times as hard and from another seed. In rev-vdW-DF2 that found a state over 0.1 eV lower (3% of a mean formation energy) in 6 of them, by at most 0.8 eV. The larger ones among them had had about 50 to 65 starts on PET-MAD, where later ones have 112."], "first_starts_that_became_something_else_on_PET-MAD": {"Al(CH3)Cl* + H*": 2, "AlH(CH3)* + Cl*": 1}, "adsorption_energy_eV": {"reaction": "AlH(CH3)Cl(g) → AlH(CH3)Cl*", "rev-vdW-DF2": -2.06, "r²SCAN+rVV10": -2.27, "optB88-vdW": -2.1, "RPBE": -1.37, "range": "0.90 eV, 46% of their mean size (0.21 eV without RPBE)", "signs": "agree"}, "formation_energy_eV": {"reaction": "Al(solid) + CH4(g) + HCl(g) → AlH(CH3)Cl* + 0.5 H2(g)", "rev-vdW-DF2": -2.08, "r²SCAN+rVV10": -2.22, "optB88-vdW": -2.34, "RPBE": -1.36, "range": "0.98 eV, 49% of their mean size (0.26 eV without RPBE)", "signs": "agree"}, "desorption": {"about": "Whole, by detailed balance with an ideal gas, assuming that every collision sticks with no barrier, on 15 sites a nm². It may react sooner. The adsorbate's atoms vibrate harmonically on a rigid slab, with imaginary modes and those under 50 cm⁻¹ raised to that, which understates the entropy of what is loosely bound.", "°C": [200, 300, 400], "rev-vdW-DF2_zero_point_change_on_adsorbing_eV": 0.05, "free_energy_of_adsorption_at_10_Pa_eV": {"rev-vdW-DF2": [-0.69, -0.42, -0.15], "r²SCAN+rVV10": [-0.91, -0.64, -0.37], "optB88-vdW": [-0.73, -0.46, -0.2], "RPBE": [-0.01, 0.26, 0.53]}, "log10_rate_constant_per_s": {"rev-vdW-DF2": [-3.4, 0.2, 2.7], "r²SCAN+rVV10": [-5.7, -1.7, 1.1], "optB88-vdW": [-3.9, -0.2, 2.4], "RPBE": [3.9, 6.2, 7.8], "range": [9.6, 7.9, 6.7], "range_without_RPBE": [2.3, 1.9, 1.6]}}, "in_rev-vdW-DF2": {"bonded": "Al to 2 Al and 1 Cu; Cl to 1 Al; H to 1 Al", "bonds_to_the_slab_Å": {"Al1–Cu(s)": [2.46], "Al1–Al(s)": [2.71, 3.09], "Cl6–Al(s)": [2.38], "H7–Al(s)": [1.72]}, "own_bonds_Å": {"Al1–C2": 1.96, "C2–H3": 1.1, "C2–H4": 1.1, "C2–H5": 1.1, "Al1–Cl6": 2.35, "Al1–H7": 1.77}, "bader_charge_e": -0.45, "bader_charges_e": {"Al1": 1.96, "C2": -0.7, "H3": 0.0, "H4": 0.0, "H5": 0.01, "Cl6": -0.88, "H7": -0.84}, "work_function_eV": {"clean": 4.09, "with_it": 4.2}, "d_band_centre_of_the_bonded_atoms_when_clean_eV": -3.45, "largest_move_of_a_slab_atom_Å": 0.32, "wavenumbers_cm-1": "66 78 85 89 109 178 180 217 293 597 624 655 665 1167 1177 1395 1397 1416 2938 3013 3019", "poses_and_their_eV_above_it_on_the_structures_mesh": [["Al to 2 Al and 1 Cu; Cl to 1 Al; H to 1 Al", 0.0], ["Al to 2 Al and 1 Cu; Cl to 1 Al; H to 1 Al", 0.02], ["Al to 3 Al and 1 Cu; Cl to 1 Al; H to 1 Al", 0.17], ["Al to 3 Al and 2 Cu; Cl to 1 Al; H to 1 Al", 0.19], ["Al to 3 Al and 2 Cu; C to 1 Al; H to 1 Al", 0.43]], "structure_Å": "Al1 0.00 0.00 2.05; C2 -0.28 -0.67 3.87; H3 0.57 -1.29 4.18; H4 -1.18 -1.30 3.91; H5 -0.39 0.15 4.59; Cl6 1.62 1.68 2.29; H7 -1.16 1.30 1.72; Cu(s) -0.46 -1.30 0.01; Al(s) -1.57 0.99 0.08; Al(s) 1.98 -1.16 -0.02; Al(s) 1.82 2.56 0.09"}, "run_times": ["a search for a fragment's poses with the learned potential PET-MAD (122 atoms): 728 s on 16 vCPUs (Intel Xeon).", "relaxations with a learned potential, and not DFT (122 atoms): 37 s on one shared H100.", "rev-vdW-DF2 relaxation of a slab, 6 runs (115 to 122 atoms): 109 to 362 s each on 16 vCPUs (AMD EPYC, Intel Xeon).", "rev-vdW-DF2 single point on a slab, with a search for lower electronic states, 3 runs (115 to 122 atoms): 36 to 538 s each on 16 vCPUs (AMD EPYC, Intel Xeon).", "r²SCAN+rVV10 single point on a slab, with a search for lower electronic states, 2 runs (115 to 122 atoms): 228 to 415 s each on 16 vCPUs (AMD EPYC, Intel Xeon).", "optB88-vdW single point on a slab, with a search for lower electronic states, 2 runs (115 to 122 atoms): 78 to 135 s each on 16 vCPUs (AMD EPYC, Intel Xeon).", "RPBE single point on a slab, with a search for lower electronic states, 2 runs (115 to 122 atoms): 69 to 85 s each on 16 vCPUs (AMD EPYC).", "rev-vdW-DF2 force constants of an adsorbate by finite differences in the DFT code, 2 runs (122 atoms): 423 to 583 s each on 16 vCPUs (AMD EPYC)."]}